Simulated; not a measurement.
{"formula": "LaTa7O19", "space_group": "P-6c2", "property": "orbital make-up of the electronic states", "method": {"name": "r²SCAN, with Löwdin's projections of the states", "program": "our DFT code", "known_error": "In our tests on 61 crystals, our DFT code and VASP agreed within 0.05 eV on a centre and 1 point on a share nine times in ten, but another choice of orbitals often changes a share by 10 to 60% of itself, and typically moves a centre by 0.1 eV, or by 0.3 for an early metal's d and 0.7 for a metal's p."}, "notes": ["Our DFT code projects the states on free atoms' orbitals, made orthogonal by Löwdin's method, and our own script averages over energy, so counts and shares are approximate.", "A shell's centre is the mean energy of the middle 80% of its filled states, over all its element's atoms, and its marks are the means around their 10% and 90% points. Its count includes its share of the bonds, so a formally empty shell has one too.", "What a shell has below the lowest energy that is counted, as in the 2s bands of N, O and F, is left out, so its count can be short.", "Energies are from the valence-band top, and states are counted down to −12 eV. A shell may have gaps between its marks, so its centre is a mean and needn't be a level. Weight in a distant band can pull a mark far out, and the centre too.", "The shares of the highest filled and the lowest empty state are means over any states that are degenerate with them. Those within 0.3 eV can differ, since a flatter band nearby can outweigh that state.", "The rest of the states lies in shells that aren't named, such as most elements' outer s, or in no orbital, as between the atoms. Most metals' empty p shells aren't projected on, so their neighbours' counts and shares take in part of that weight.", "The d shell of La is wide enough to take in part of the neighbours' states, so its weight in the filled states can be too high.", "The f shell of La is empty in the free atom, so its count is mixed in from other states, and its weight in the filled states depends much on the projection.", "These states are calculated without spin–orbit coupling, which would split Ta 5d.", "The remaining notes are on the crystal's structure and ground state.", "In a wide-gap oxide of Ti, V, Nb, Ta, Mo or W, the gap in r²SCAN is typically 0 to 15% below the measured edge of absorption, by our tests.", "With spin–orbit coupling a gap in r²SCAN is usually too narrow, so it needn't be nearer the real one than the gap without."], "caution": "The crystal's structure or ground state is in some doubt; see the notes after the results.", "structure": {"cell": {"a": 6.243, "c": 20.03}, "sites": [["La", "2a", 0, 0, 0], ["Ta", "2c", "1/3", "2/3", 0], ["Ta", "12l", 0.0265, 0.3351, 0.1563], ["O", "4g", 0, 0, 0.1327], ["O", "4h", "1/3", "2/3", 0.1681], ["O", "6k", 0.0425, 0.2905, 0.25], ["O", "12l", 0.0977, 0.3888, 0.0575], ["O", "12l", 0.4206, 0.0877, 0.6538]], "relaxed_in": "r²SCAN", "starting_structure": "a calculated one from the Materials Project"}, "values": {"filled_shells": {"La 5d": {"electrons_per_atom": 1.0, "centre_eV": -2.83, "lower_mark_eV": -5.0, "upper_mark_eV": -1.0}, "La 4f": {"electrons_per_atom": 0.2, "centre_eV": -1.74, "lower_mark_eV": -4.1, "upper_mark_eV": -0.6}, "Ta 5d": {"electrons_per_atom": 2.3, "centre_eV": -3.75, "lower_mark_eV": -5.5, "upper_mark_eV": -1.6}, "O 2p": {"electrons_per_atom": 4.9, "centre_eV": -2.39, "lower_mark_eV": -5.0, "upper_mark_eV": -0.5}}, "shares_within_0.3_eV_of_the_valence_band_top_percent": {"O 2p": 96, "Ta 5d": 2, "the rest": 2}, "shares_within_0.3_eV_of_the_conduction_band_bottom_percent": {"Ta 5d": 88, "O 2p": 8, "La 5d": 1, "La 4f": 1, "the rest": 2}, "shares_of_the_highest_filled_state_percent": {"O 2p": 98, "the rest": 1}, "shares_of_the_lowest_empty_state_percent": {"Ta 5d": 91, "O 2p": 7, "La 4f": 1, "the rest": 1}}, "ground_state": {"method": "r²SCAN", "program": "our DFT code", "energy_above_hull_meV_per_atom": 0, "magnetic_order": "none"}, "notes_on_the_results": {"notes": ["The remaining notes are on the crystal's structure and ground state.", "The ground state's band edges weren't searched for again with spin–orbit coupling, so its gap with that may be too wide."]}, "run_times": {"this_property": ["Our DFT code, r²SCAN single point with density of states (54 atoms, 75 k-points, 300-point k-mesh for the density of states): 83 s on 16 vCPUs (AMD EPYC)."]}}